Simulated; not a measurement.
{"formula": "Pb4Ga4GeS12", "space_group": "P-42_1c", "property": "relaxed structure and ground state", "method": {"name": "vdW-DF-cx", "program": "VASP 6.6.1", "in_general": "The crystal is relaxed with density functional theory in VASP, a plane-wave PAW code, using vdW-DF-cx, a nonlocal van der Waals functional, with spin. DFT starts from a learned potential's guess (PET-MAD or PET-OMat) where that lies near the starting structure, and from the starting structure too where the guess goes far. A few collinear magnetic orders are tried wherever a moment survives, and the relaxation keeps the starting symmetry unless such an order lowers it. All this is at 0 K, for perfectly ordered crystals, without zero-point energy, spin–orbit coupling or a Hubbard U. VASP gives the energies, forces and stresses, and our own optimiser moves the atoms and the cell, with the stress corrected for the finite cutoff.", "caveats": ["Spin–orbit coupling, which is left out, may narrow this gap. In our tests on 186 insulators with lead, pooled over methods from PBE and r²SCAN to hybrids and G₀W₀, it took 0.3 eV off the gap in the median, and up to 1.4."]}, "structure": {"cell": {"a": 12.687, "c": 6.027}, "sites": [["Pb", "8e", 0.0094, 0.3166, 0.4201], ["Ga", "8e", 0.1482, 0.7659, 0.952], ["Ge", "2a", 0, 0, 0], ["S", "8e", 0.0169, 0.6416, 0.9508], ["S", "8e", 0.0904, 0.0964, 0.245], ["S", "8e", 0.1884, 0.7983, 0.3155]], "relaxed_in": "vdW-DF-cx", "starting_structure": "a measured one from the Crystallography Open Database", "before_relaxation": {"space_group": "P-42_1c", "cell": {"a": 12.673, "c": 6.128}, "sites": [["Pb", "8e", 0.0106, 0.3139, 0.4118], ["Ga", "8e", 0.1482, 0.7645, 0.9509], ["Ge", "2a", 0, 0, 0], ["S", "8e", 0.0176, 0.6401, 0.9641], ["S", "8e", 0.0933, 0.0957, 0.2388], ["S", "8e", 0.1912, 0.797, 0.3044]]}}, "values": {"volume_Å3_per_atom": 23.1, "density_g_per_cm3": 5.36, "formation_energy_eV_per_atom": -0.631, "band_gap_eV": 2.15, "least_direct_gap_eV": 2.24, "magnetic_order": "none"}, "measured": ["Measured at an unlisted temperature: a = 12.673 Å and c = 6.128 Å (Chen et al., Inorganic Chemistry, 2013; COD 4335589). The relaxed volume is 1.4% smaller. In the measured cell, the relaxed fractional coordinates put every atom within 0.09 Å of its measured place."], "notes_on_the_results": {"notes": ["Relaxed Pb₄Ga₄GeS₁₂: space group P-42_1c, 42 atoms in the primitive cell, 23.10 Å³ per atom, 5.36 g/cm³", "Neighbours: Pb has 7 S at 2.86 to 3.34 Å [1 more S at 3.76 Å]. Ga has 4 S (1 at 2.27, 2 at 2.29 and 1 at 2.30 Å) [GaS₄ tetrahedron, angles 104 to 115°]. Ge has 4 S at 2.23 Å [GeS₄ tetrahedron, angles 97 to 116°]. S1 has 1 Ga at 2.29 Å and 4 Pb at 2.86 to 3.26 Å. S2 has 1 Ge at 2.23 Å, 1 Ga at 2.27 Å (Ge–S–Ga 103°) and 1 Pb at 3.16 Å. S3 has 2 Ga at 2.29 and 2.30 Å (107° apart) and 2 Pb at 2.97 and 3.34 Å. The shortest Pb–Ga distance is 3.53 Å, Ga–Ge 3.53 Å and Ga–Ga 3.68 Å.", "Formation energy: −0.631 eV per atom, from fcc Pb (space group Fm-3m), α-Ga (space group Cmce), Ge (space group Fd-3m) and orthorhombic S₈ (space group Fddd).", "Magnetism: no moments survive from a start with parallel spins.", "Band gap (vdW-DF-cx): 2.15 eV, indirect, from M to A. The least direct gap is 2.24 eV, at A. Spin–orbit coupling, which is left out, may narrow this gap. In our tests on 186 insulators with lead, pooled over methods from PBE and r²SCAN to hybrids and G₀W₀, it took 0.3 eV off the gap in the median, and up to 1.4."]}, "run_times": {"this_calculation": ["The learned potential PET-MAD, first guess at the structure, which DFT may not use (42 atoms): 26 s on 4 vCPUs (AMD EPYC).", "VASP, vdW-DF-cx single point, 2 runs (42 atoms): 5.1 min (4 k-points, spin-polarised, light settings) and 6.6 min (24 k-points) on 32 vCPUs.", "The learned potential PET-OMat, finite-difference Hessian to precondition DFT's relaxation (42 atoms): 13 s on 4 vCPUs (Intel Xeon).", "VASP, vdW-DF-cx relaxation (42 atoms, 4 k-points, 5 steps): 10 min on 32 vCPUs (Intel Xeon).", "VASP, vdW-DF-cx single point with band energies (42 atoms, 12 k-points, bands at 64 k-points): 25 min on 32 vCPUs (Intel Xeon).", "Together these used 25 vCPU-hours."]}}